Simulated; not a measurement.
{"material": "amorphous Ge₁₅Te₅₀S₃₅", "nominal_atomic_percent": {"Ge": 15.0, "S": 35.0, "Te": 50.0}, "how_its_cells_were_made": "A learned potential (a NEP) cooled 6 melts of about 100 atoms (starting temperature 1200 K) at 0.7 K/ps, under 0.3 GPa, and another, PET-MAD, annealed them. VASP, in r²SCAN+rVV10 without spin, then relaxed each glass's atoms and volume at 0 K. The melts were cooled under a load, which was chosen to bring six trial glasses near their measured densities. So fast a quench leaves more disorder than a real glass has, and the composition may really crystallise or unmix.", "caution": "Some of these results are doubtful; see the notes after them.", "cells": 6, "density": {"method": "The volume that VASP's r²SCAN+rVV10 gave after the learned potential's quench.", "known_error": "It was about 4% under the measured density in 32 chalcogenide glasses and films.", "g_per_cm3": 4.46}, "thermal_conductivity": {"method": "Calculated by the harmonic theory of Allen and Feldman, in r²SCAN+rVV10 without spin, by our plane-wave PAW DFT code. That relaxed each cell's atoms again at its volume, to 0.003 eV/Å, and found its force constants by perturbation theory, at 300 eV and Γ. They were interpolated to 4×4×4 wavevectors, with the long-ranged forces of the Born charges. Those forces are left out in cells 2, 4 and 6, and the levels there are smeared by 0.05 eV. A mode's diffusivity sums its couplings to the others by the heat flux, and we gave that sum's delta function a Gaussian's standard deviation of 0.39 to 0.41 meV, which is four spacings of the lower half of the modes. The modes have Bose–Einstein statistics, and the structure is frozen at every temperature. Anharmonicity, the long free paths of sound waves, any electrons' heat and a film's interfaces are left out.", "known_error": "It usually reads low, and it failed its check on changes. For about 35 chalcogenide glasses and films at room temperature, it gave a median of about 0.75 of the measured value, and 0.6 to 1.15 for eight in ten. Most bulk selenides read about 0.7, as did Ge₂Sb₂Te₅, the best-measured film, while one laboratory's films and two Te-rich glasses mostly read high. It followed the changes among bulk Ge–Ga–Se glasses, but among like tellurides it did worse than assuming none. Other temperatures are unchecked, and many such glasses soften or crystallise below 600 K.", "numerical_tests": "In tests on about ten chalcogenide cells, another k-point moved the value at 300 K by up to 4%, and the recommended 500 eV by about 1% at most. Leaving out the Born charges' forces lowered it by 2 to 6%. VASP's force constants, with our own sum, gave 7% more in one cell. Twice the atoms moved GeSe₂'s by −1 ± 3%.", "cautions": ["Some of these results are doubtful; see the notes after them."], "at_300_k_w_per_m_k": 0.143, "its_standard_error_over_the_cells": 0.004, "by_cell_at_300_k_w_per_m_k": {"1": 0.139, "2": 0.134, "3": 0.149, "4": 0.147, "5": 0.131, "6": 0.157}, "thermal_diffusivity_at_300_k_mm2_per_s": 0.118, "by_temperature_w_per_m_k": {"100 K": 0.129, "150 K": 0.136, "200 K": 0.14, "250 K": 0.142, "300 K": 0.143, "400 K": 0.144, "500 K": 0.145, "600 K": 0.145}, "notes_on_the_results": {"cautions": ["In cells 3 and 4, some interpolated modes away from Γ are imaginary, and are left out.", "In cell 4, halving or doubling the Gaussian changes the value at 300 K by 17%.", "In cell 4, halving or doubling the Gaussian changes the value at 100 K by 19%.", "Cell 6: Its response to a field was very uneven, or off by over 10% by the program's estimate, so it was run again without the field."]}}, "minimum_thermal_conductivity": {"method": "Cahill and Pohl's formula, for comparison, with the speeds of sound from Voigt's averages of VASP's r²SCAN+rVV10 elastic constants. For those a learned potential proposed how the ions follow a strain.", "known_error": "It reads high. For about 35 chalcogenides, the value at 300 K was a median 1.3 times the measured one, and 1.1 to 2.1 for eight in ten. Such cells' Young's moduli average about 14% under the measured ones, so the speeds are probably a little low.", "longitudinal_and_transverse_speeds_km_per_s": [2.3, 1.26], "at_300_k_w_per_m_k": 0.26, "at_high_temperature_w_per_m_k": 0.27}, "thermodynamics": {"method": "Our harmonic sums over the same r²SCAN+rVV10 modes of our DFT code, at constant volume.", "known_error": "They weren't checked against measurements. They leave out anharmonicity, expansion, the glass transition and the configurational entropy.", "heat_capacity_j_per_g_k": {"100 K": 0.197, "150 K": 0.232, "200 K": 0.252, "250 K": 0.264, "300 K": 0.271, "400 K": 0.279, "500 K": 0.283, "600 K": 0.285}, "vibrational_entropy_at_300_k_j_per_k_and_mole_of_atoms": 41.3, "zero_point_energy_mev_per_atom": 29.1}, "vibrations": {"method": "Our sums over the same harmonic r²SCAN+rVV10 modes and Allen–Feldman diffusivities of our DFT code, with the cells pooled. A participation ratio is 1 where all atoms share a mode's energy equally.", "known_error": "They weren't checked against measurements. In four cells of various glasses, VASP's wavenumbers agreed within about 5 cm⁻¹ (root mean square). So small a cell describes the lowest band poorly, and overstates a localised mode's participation ratio.", "columns": ["per cent of the modes", "their mean diffusivity in mm²/s", "per cent of the conductivity at 300 K", "their mean participation ratio at Γ", "per cent of the infrared intensity at Γ, by the Born charges of cells 1, 3 and 5"], "by_wavenumber_per_cm": {"0 to 50": [18.3, 0.288, 47.7, 0.36, 2.7], "50 to 100": [24.8, 0.148, 32.9, 0.36, 8.7], "100 to 150": [17.5, 0.071, 10.9, 0.26, 10.1], "150 to 200": [14.6, 0.039, 4.9, 0.17, 8.6], "200 to 250": [2.8, 0.007, 0.2, 0.06, 4.9], "250 to 300": [1.8, 0.007, 0.1, 0.02, 7.1], "300 to 350": [6.9, 0.016, 0.8, 0.08, 14.8], "350 to 400": [9.0, 0.031, 1.9, 0.13, 31.8], "400 to 450": [4.1, 0.02, 0.6, 0.11, 11.1], "450 to 500": [0.2, 0.0, 0.0, 0.02, 0.0]}}, "dielectric_response": {"method": "Perturbation theory in r²SCAN+rVV10 by our DFT code, on one shifted k-point, with the ions' part from the harmonic modes at Γ. One soft mode can dominate that part in a cell, so these are medians over cells 1, 3 and 5.", "known_error": "These weren't checked against measurements, and defect levels in a quenched cell's gap can inflate them. In 99 chalcogenide cells the electronic constant was a median 6% above that of a method in VASP, and the static one 9%. In cells 1, 3 and 5, the program warned that the k-points may be too few for this response.", "electronic_dielectric_constant": 10.2, "static_dielectric_constant": 18.5, "mean_born_charges_e": {"Ge": 2.86, "S": -1.67, "Te": 0.32}}, "notes_on_the_results": {"caution": ["Some or all of this glass's cells have partly unmixed, into domains about as wide as a cell. So the values can depend on the cell's size, and needn't be a uniform glass's. "]}, "run_times": ["r²SCAN+rVV10 relaxation, perturbation theory with a field and Allen–Feldman sums in our DFT code, 4 runs (100 atoms): 943 to 1,035 s each on 16 vCPUs (AMD EPYC).", "r²SCAN+rVV10 relaxation, perturbation theory and Allen–Feldman sums in our DFT code, 3 runs (100 atoms): 786 to 1,020 s each on 16 vCPUs (AMD EPYC)."]}